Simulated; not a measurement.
{"material": "YH₂ on 4H-SiC(000-1)", "family": "contacts to silicon carbide", "design": {"semiconductor": "4H-SiC", "face": "(000-1)", "contact": "YH2"}, "name": "YH₂ on 4H-SiC(000-1)", "semiconductor": "4H-SiC", "semiconductor_face": "(000-1)", "contact": "YH2", "contact_structure": "relaxed from COD 9009050", "contact_space_group": "Fm-3m", "spin": "none, so any magnetic order is left out", "terminating_element": null, "segregated_element": null, "method": "Periodic cells of alternating semiconductor and contact, each with two interfaces and its own orientation of the contact, which takes the strain. The learned potential PET-MAD chose each cell's endings and arrangement. Our DFT code then relaxed all but the semiconductor's middle in r²SCAN (PAW, 480 eV). A barrier joins r²SCAN's Fermi level to the bulk's HSE06 band edges through the electrostatic potential in that middle, with spin–orbit coupling in the valence edge. It is the named face's, and the interface energy is the mean of that face's and the opposite one's. The interface energy is against the bulk semiconductor and the strained contact, whose strain energy is the learned potential's, at the chemical potentials given, which are in the middle of any range that is left free, and against the pure element for any added atoms. That with no reservoir has each cell at the potentials that favour it least, of those that the two crystals allow. A relaxation has settled once its forces are under 0.12 eV/Å and the next step promises under 0.03 eV, or once they are under 0.35 eV/Å and two steps have gained under 0.03 eV.", "check_against_measurements": {"summary": "This method failed its comparison with measurements on such contacts. Against 8 published barriers of cleanly laid or reacted contacts on bare 6H-SiC, it was 0.39 eV off (root mean square), and 0.18 eV too high on average. Seven more, on oxygen-covered 3C-SiC, were 0.71 eV too low. Over all 15, the difference between two contacts was 0.51 eV off, which is worse than the 0.41 eV of predicting none, and had the right sign in only 12 of 23 pairs that differ by 0.2 eV or more. Most compounds, and interface energies, are unchecked. The calculated gaps are 0.11 to 0.14 eV under the measured ones in Hara's thesis (Kyoto University). So these values are this method's, and aren't known to be a real contact's.", "properties": {}}, "notes": ["with one cell, the barrier is that of the arrangement found, and another search could give a different one", "on this polar face the barrier is rough, as the potential's slope in the semiconductor's middle is followed in a straight line to the face", "every interface is clean and at 0 K; the search lets the outer 3 to 4 Å of each crystal mix, which for a reactive metal can take up most or all of the contact, as that may be only 11 Å thick", "the search is short and can miss the lowest arrangement, and the barriers have no image lowering or band bending", "the k-mesh is shifted to leave out the zone's centre, so states at a band's very edge aren't sampled; a negative barrier means that the Fermi level lies in the band, and its size is rough", "VASP supplied the band edges' small steps from the k-mesh to the true extrema, and the spin–orbit shift", "the search could add or remove outer atoms, so the element that meets the contact needn't be the one that usually ends this face"], "electron_barrier_eV": 1.83, "hole_barrier_eV": 1.31, "hse06_band_gap_eV": 3.14, "interface_energy_J_per_m2": 1.46, "interface_energy_with_no_reservoir_J_per_m2": 1.93, "values_are": "means over the cells", "cells_without_a_result": 0, "barrier_standard_error_eV": 0.27, "barrier_standard_error_is": "from the 0.27 eV by which such a contact's cells usually scatter", "chemical_potentials_against_the_elements_eV": {"Si": -0.36, "C": -0.36, "Y": -1.22, "H": -0.61}, "cells": [{"contact_face": "(100)", "contact_strains_percent": [2.4, -1.4], "area_angstrom2": 41.0, "formula": "C45H26Si45Y15", "electron_barrier_eV": 1.83, "hole_barrier_eV": 1.31, "interface_energy_J_per_m2": 1.46, "rough_electron_barrier_at_the_opposite_face_eV": 1.09, "k_mesh": [6, 4, 1], "largest_force_eV_per_angstrom": 0.064, "relaxation_settled": true, "thickest_mixed_layer_angstrom": 0.0, "contact_atoms": 41, "contact_atoms_over_3.6_angstrom_from_the_semiconductors": 27, "structure_from_the_learned_potential": {"lattice_angstrom": [[4.614, 2.664, 0.0], [-6.152, 5.327, 0.0], [3.252, -2.1, 35.659]], "species": ["H", "H", "H", "H", "H", "H", "Y", "Y", "Y", "H", "H", "Si", "Si", "Si", "Si", "Si", "C", "C", "C", "C", "C", "Si", "Si", "Si", "Si", "Si", "C", "C", "C", "C", "C", "Si", "Si", "Si", "Si", "Si", "C", "C", "C", "C", "C", "Si", "Si", "Si", "Si", "Si", "C", "C", "C", "C", "C", "Si", "Si", "Si", "Si", "Si", "C", "C", "C", "C", "C", "Si", "Si", "Si", "Si", "Si", "C", "C", "C", "C", "C", "Si", "Si", "Si", "Si", "Si", "C", "C", "C", "C", "C", "Si", "Si", "Si", "Si", "Si", "C", "C", "C", "C", "C", "Si", "Si", "Si", "Si", "Si", "C", "C", "C", "C", "C", "Y", "Y", "Y", "H", "H", "H", "H", "H", "H", "Y", "Y", "Y", "H", "H", "H", "H", "H", "H", "Y", "Y", "Y", "H", "H", "H", "H", "H", "H", "Y", "Y", "Y"], "cartesian_positions_angstrom": [[-1.156, 2.428, -14.282], [0.101, 0.231, -14.248], [2.467, 1.576, -14.233], [1.178, 3.768, -14.234], [-2.41, 4.643, -14.213], [-0.136, 5.969, -14.193], [-4.236, 5.148, -13.06], [2.985, 3.396, -12.962], [-0.614, 4.085, -12.96], [-1.491, 7.836, -11.825], [0.062, 5.705, -11.768], [1.499, 2.64, -10.523], [-1.58, 2.667, -10.492], [-3.016, 5.298, -10.423], [-1.524, 7.975, -10.243], [0.017, 5.394, -10.223], [3.059, 3.537, -9.851], [-0.017, 3.573, -9.854], [-4.599, 6.215, -9.795], [-3.048, 3.551, -9.704], [-1.54, 6.223, -9.694], [3.06, 3.552, -7.904], [-0.007, 3.552, -7.901], [-4.602, 6.22, -7.88], [-3.061, 3.556, -7.833], [-1.539, 6.22, -7.811], [-0.007, 1.777, -7.297], [1.533, 4.43, -7.271], [3.069, 1.788, -7.256], [-4.606, 4.45, -7.243], [-1.526, 4.438, -7.24], [-0.003, 1.779, -5.366], [-4.611, 4.447, -5.343], [-3.08, 7.11, -5.348], [1.538, 4.434, -5.355], [-1.532, 4.438, -5.34], [1.534, 0.894, -4.729], [-3.075, 3.549, -4.729], [-1.539, 6.218, -4.728], [3.078, 3.555, -4.731], [0.003, 3.549, -4.728], [1.538, 0.888, -2.832], [-3.076, 3.552, -2.832], [-1.538, 6.215, -2.832], [3.076, 3.552, -2.832], [0.0, 3.552, -2.832], [-3.076, 5.327, -2.209], [-1.538, 2.664, -2.209], [0.0, 5.327, -2.209], [0.0, 0.0, -2.209], [1.538, 2.664, -2.209], [-3.076, 5.327, -0.315], [-1.538, 2.664, -0.315], [0.0, 5.327, -0.315], [0.0, 0.0, -0.315], [1.538, 2.664, -0.315], [1.538, 0.888, 0.315], [-3.076, 3.552, 0.315], [-1.538, 6.215, 0.315], [3.076, 3.552, 0.315], [0.0, 3.552, 0.315], [1.538, 0.888, 2.203], [-3.076, 3.552, 2.203], [-1.538, 6.215, 2.203], [3.076, 3.552, 2.203], [0.0, 3.552, 2.203], [0.0, 1.776, 2.826], [-4.614, 4.44, 2.826], [-3.076, 7.103, 2.826], [1.538, 4.44, 2.826], [-1.538, 4.44, 2.826], [0.002, 1.773, 4.724], [-4.618, 4.44, 4.724], [-3.077, 7.098, 4.724], [1.54, 4.44, 4.722], [-1.538, 4.442, 4.725], [1.538, 0.884, 5.363], [-3.081, 3.556, 5.348], [-1.54, 6.216, 5.364], [3.077, 3.544, 5.348], [0.003, 3.553, 5.35], [-3.087, 3.561, 7.234], [3.08, 3.534, 7.234], [0.003, 3.552, 7.235], [-4.61, 6.205, 7.26], [-1.543, 6.22, 7.261], [-1.55, 2.654, 7.801], [1.542, 2.654, 7.862], [-0.004, 5.332, 7.863], [-3.07, 5.325, 7.893], [0.003, 0.002, 7.893], [-1.58, 2.636, 9.663], [1.503, 2.672, 9.762], [-0.006, 5.288, 9.764], [-3.031, 5.317, 9.822], [0.015, 0.04, 9.821], [-0.042, 3.524, 10.32], [3.056, 3.586, 10.417], [-3.053, 3.514, 10.42], [-4.58, 6.207, 10.474], [-1.526, 6.245, 10.474], [-4.523, 4.051, 12.265], [2.775, 2.058, 12.268], [-1.086, 2.933, 12.349], [-0.464, 4.797, 13.52], [0.84, 2.541, 13.52], [-2.814, 3.461, 13.632], [3.116, 3.84, 13.633], [-1.7, 7.011, 13.644], [-4.017, 5.69, 13.646], [1.318, 4.32, 14.9], [0.313, 0.79, 14.931], [-2.242, 5.214, 14.932], [-4.04, 5.668, 16.214], [-0.452, 4.776, 16.205], [3.119, 3.888, 16.209], [-2.772, 3.434, 16.209], [0.824, 2.56, 16.206], [-1.736, 7.001, 16.215], [2.617, 2.111, 17.514], [0.057, 6.55, 17.512], [-0.974, 2.996, 17.514], [-1.737, 6.999, 18.811], [-2.768, 3.444, 18.811], [0.826, 2.556, 18.814], [-0.448, 4.777, 18.809], [3.126, 3.883, 18.815], [-4.049, 5.664, 18.81], [0.302, 0.78, 20.106], [-2.247, 5.219, 20.09], [1.341, 4.324, 20.114]]}, "structure_relaxed_in_r2scan": {"lattice_angstrom": [[4.614, 2.664, 0.0], [-6.152, 5.327, 0.0], [3.283, -2.01, 35.752]], "species": ["H", "H", "H", "H", "H", "H", "Y", "Y", "Y", "H", "H", "Si", "Si", "Si", "Si", "Si", "C", "C", "C", "C", "C", "Si", "Si", "Si", "Si", "Si", "C", "C", "C", "C", "C", "Si", "Si", "Si", "Si", "Si", "C", "C", "C", "C", "C", "Si", "Si", "Si", "Si", "Si", "C", "C", "C", "C", "C", "Si", "Si", "Si", "Si", "Si", "C", "C", "C", "C", "C", "Si", "Si", "Si", "Si", "Si", "C", "C", "C", "C", "C", "Si", "Si", "Si", "Si", "Si", "C", "C", "C", "C", "C", "Si", "Si", "Si", "Si", "Si", "C", "C", "C", "C", "C", "Si", "Si", "Si", "Si", "Si", "C", "C", "C", "C", "C", "Y", "Y", "Y", "H", "H", "H", "H", "H", "H", "Y", "Y", "Y", "H", "H", "H", "H", "H", "H", "Y", "Y", "Y", "H", "H", "H", "H", "H", "H", "Y", "Y", "Y"], "cartesian_positions_angstrom": [[-1.188, 2.336, -14.349], [0.078, 0.135, -14.312], [2.429, 1.48, -14.29], [1.126, 3.672, -14.308], [-2.435, 4.555, -14.306], [-0.163, 5.861, -14.28], [-4.253, 5.013, -13.16], [2.918, 3.309, -13.081], [-0.658, 4.006, -13.057], [-1.498, 7.882, -11.822], [0.033, 5.65, -11.795], [1.52, 2.673, -10.509], [-1.561, 2.661, -10.502], [-3.042, 5.323, -10.472], [-1.518, 8.001, -10.254], [0.02, 5.395, -10.246], [3.077, 3.554, -9.792], [-0.011, 3.584, -9.82], [-4.601, 6.237, -9.771], [-3.05, 3.564, -9.725], [-1.539, 6.234, -9.72], [3.071, 3.564, -7.885], [-0.002, 3.563, -7.894], [-4.603, 6.232, -7.876], [-3.062, 3.566, -7.855], [-1.541, 6.228, -7.834], [-0.001, 1.79, -7.268], [1.538, 4.445, -7.257], [3.075, 1.793, -7.243], [-4.607, 4.456, -7.241], [-1.528, 4.45, -7.24], [0.0, 1.785, -5.359], [-4.61, 4.449, -5.348], [-3.076, 7.112, -5.347], [1.54, 4.442, -5.354], [-1.533, 4.445, -5.345], [1.537, 0.897, -4.724], [-3.073, 3.555, -4.725], [-1.536, 6.222, -4.723], [3.079, 3.558, -4.726], [0.003, 3.556, -4.724], [1.538, 0.888, -2.832], [-3.076, 3.552, -2.832], [-1.538, 6.215, -2.832], [3.076, 3.552, -2.832], [0.0, 3.552, -2.832], [-3.076, 5.327, -2.209], [-1.538, 2.664, -2.209], [0.0, 5.327, -2.209], [0.0, 0.0, -2.209], [1.538, 2.664, -2.209], [-3.076, 5.327, -0.315], [-1.538, 2.664, -0.315], [0.0, 5.327, -0.315], [0.0, 0.0, -0.315], [1.538, 2.664, -0.315], [1.538, 0.888, 0.315], [-3.076, 3.552, 0.315], [-1.538, 6.215, 0.315], [3.076, 3.552, 0.315], [0.0, 3.552, 0.315], [1.538, 0.888, 2.203], [-3.076, 3.552, 2.203], [-1.538, 6.215, 2.203], [3.076, 3.552, 2.203], [0.0, 3.552, 2.203], [0.0, 1.776, 2.826], [-4.614, 4.44, 2.826], [-3.076, 7.103, 2.826], [1.538, 4.44, 2.826], [-1.538, 4.44, 2.826], [0.003, 1.775, 4.724], [-4.617, 4.441, 4.722], [-3.076, 7.1, 4.722], [1.54, 4.441, 4.72], [-1.537, 4.442, 4.724], [1.539, 0.885, 5.358], [-3.079, 3.556, 5.346], [-1.54, 6.217, 5.359], [3.078, 3.546, 5.346], [0.004, 3.554, 5.35], [-3.084, 3.561, 7.233], [3.08, 3.539, 7.232], [0.005, 3.554, 7.238], [-4.608, 6.21, 7.256], [-1.54, 6.222, 7.256], [-1.547, 2.658, 7.806], [1.546, 2.656, 7.863], [-0.002, 5.338, 7.864], [-3.07, 5.327, 7.884], [0.003, 0.005, 7.884], [-1.569, 2.645, 9.664], [1.502, 2.684, 9.764], [-0.0, 5.286, 9.766], [-3.039, 5.315, 9.805], [0.007, 0.038, 9.805], [-0.034, 3.531, 10.328], [3.063, 3.592, 10.426], [-3.047, 3.52, 10.428], [-4.591, 6.199, 10.472], [-1.542, 6.244, 10.472], [-4.542, 4.062, 12.221], [2.777, 2.036, 12.224], [-1.116, 2.912, 12.337], [-0.479, 4.804, 13.496], [0.841, 2.517, 13.503], [-2.836, 3.466, 13.609], [3.115, 3.811, 13.606], [-1.702, 7.016, 13.635], [-4.005, 5.68, 13.634], [1.31, 4.316, 14.923], [0.314, 0.791, 14.964], [-2.236, 5.209, 14.964], [-4.038, 5.662, 16.229], [-0.448, 4.774, 16.23], [3.11, 3.878, 16.223], [-2.78, 3.426, 16.213], [0.831, 2.56, 16.217], [-1.734, 7.0, 16.218], [2.619, 2.112, 17.52], [0.056, 6.547, 17.52], [-0.974, 2.994, 17.508], [-1.74, 6.991, 18.817], [-2.767, 3.434, 18.815], [0.824, 2.557, 18.812], [-0.45, 4.77, 18.801], [3.122, 3.883, 18.799], [-4.05, 5.659, 18.804], [0.304, 0.778, 20.095], [-2.253, 5.214, 20.086], [1.338, 4.32, 20.113]]}}], "notes_on_the_results": {"notes": ["the search could add or remove atoms at the chemical potentials given, as if from a reservoir, and the interface energy includes what that gained; had the two crystals been their only source, with pure elements left over, the same cells would give 1.93 J/m², or less if those elements reacted in turn"]}, "run_times": ["structure search with the learned potential PET-MAD, 2 runs (108 to 131 atoms): 653 to 786 s each on 16 vCPUs (AMD EPYC).", "r²SCAN relaxation in our DFT code (131 atoms): 173 s on 16 vCPUs (Intel Xeon).", "r²SCAN single point in our DFT code (131 atoms): 341 s on 16 vCPUs (Intel Xeon)."]}